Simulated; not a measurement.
{"material": "amorphous SiO₂/largely crystalline HfO₂ with an oxide layer of 50% Ca and 50% Pr", "family": "dipole layers between amorphous silica and largely crystalline hafnia", "design": {"dopant": "Pr", "codopant": "Ca", "share": 50}, "added_cations_1e14_per_cm2": {"Ca": 3.63, "Pr": 3.63}, "method": "Learned potentials made this structure. NEP89 quenched the two films, and PET-MAD relaxed them, and then, with every mass set to 25 u, melted the middle of the stack at 5000 K, held it at 3200 K for 4.5 ps, cooled it to 1400 K in 9 ps and then to 100 K, and relaxed it. r²SCAN in our DFT code at 500 eV (PAW, Γ point, dipole correction) then relaxed it for up to 12 steps, towards 0.12 eV/Å. Atoms tagged 0 stayed where the potentials put them, and those tagged 2 moved as one body. The undoped stacks' and crystalline oxides' values were calculated beforehand in our DFT code, with the same PAW files. A threshold shift is the vacuum step of a blank, which is the same stack with a layer of HfO₂, less this stack's. The learned potential is poor for open 4f shells, so it melted La in place of Pr, and only the DFT relaxation tells the two apart. There Pr is trivalent, with its 4f electrons held in the core, so their levels are left out of the gap.", "check_against_measurements": "This method missed its check: for six elements, differences between mean shifts were 0.32 V off, where 0.25 was allowed and predicting no change gives 0.44. That supports a large change's direction, and not its size. The other quantities are unchecked. No measured shift was compared for Ca. No measured shift was compared for Pr.", "limits": "There is no silicon channel, gate metal or fixed charge, and the layer was put at the interface by hand. The potentials have no explicit long-range electrostatics. PET-MAD's energies favour large dipoles more than r²SCAN's do, so it probably exaggerates differences between layers. The slab's free faces can set its gap. The melt's height is fixed by an assumed volume for each oxide, which the added thickness mostly repeats.", "note": "This is one small glass. Its step scatters from glass to glass by 0.6 to 1.2 V, depending on the layer, so only the mean of many is a prediction. A state's shares are as our DFT code divides it among the atoms, and another division would give other shares.", "caution": "Some of these results are doubtful; see the notes after them.", "zero_of_the_shifts": "The blank only adds HfO₂ to HfO₂, which should shift nothing, yet its vacuum step lies 0.26 ± 0.05 V from that of the stack with no layer, for an unknown cause. So the zero of these shifts is unsure by about that much, and those from the blank were mostly more negative than the measured ones.", "threshold_shift_of_all_cells_V": {"mean": -0.807, "standard_error": 0.086, "cells": 125, "mean_from_the_stack_with_no_layer": -0.549}, "r2SCAN": {"vacuum_step_hafnia_less_silica_eV": -0.844, "slab_gap_eV": 3.175, "highest_filled_state_shares": {"Si": 0.0, "O": 0.94, "Hf": 0.04, "Pr": 0.01, "Ca": 0.01}, "lowest_empty_state_shares": {"Si": 0.12, "O": 0.62, "Hf": 0.01, "Pr": 0.09, "Ca": 0.16}, "threshold_shift_V": -1.088, "largest_force_left_eV_per_angstrom": 0.057, "dopants": {"Ca": {"effective_coordination_number": 4.56, "oxygen_bond_angstrom": 2.292, "share_of_its_oxygens_on_Si": 0.6, "share_of_its_oxygens_on_Hf": 0.65}, "Pr": {"effective_coordination_number": 5.26, "oxygen_bond_angstrom": 2.391, "share_of_its_oxygens_on_Si": 0.26, "share_of_its_oxygens_on_Hf": 0.79}}, "Si_O_Si_bridges": 41, "oxygens_on_one_Si": 14, "O_O_bonds": 0}, "structure_from_the_learned_potentials": {"cell_angstrom": [10.5, 10.5, 29.0], "elements": "Si O O O O Si Si O O O Si O Si O O Si Si O Si Si O O O O O O O Si O O Si O O O O O O O Si O Si Si O O Si O Si O O O O Si O O O O Si O O O Si O O Si O O Si O O Si Si Si O Hf Hf O O O O O O O O Hf O Hf O O O O O Hf O Hf O Hf O O O O O Hf Hf O O Hf Hf O O O O O Hf Hf O O O O Hf Hf O O O O Hf Hf O O O O Hf Hf O O Hf Hf O Hf Hf O O O Hf O O Pr Ca O O O Ca O O O Pr Pr O O Pr Ca O Ca", "tags": "000001011011011100101010101100101100001101100101011011011110000110100100221222121111112221212121122121112212111222111122122112111222222112212211111111111111111111", "positions_angstrom": [[2.89, 8.423, 5.746], [7.888, 6.806, 6.094], [8.286, 2.009, 7.072], [9.665, 8.575, 5.598], [4.387, 8.602, 5.17], [7.83, 10.105, 16.139], [6.776, 9.222, 8.627], [4.112, 3.49, 9.663], [4.417, 8.311, 14.498], [8.072, 8.752, 7.763], [10.176, 9.397, 11.932], [9.947, 4.397, 11.254], [1.938, 3.24, 6.813], [7.214, 0.201, 9.145], [8.399, 6.685, 16.27], [1.015, 4.722, 11.773], [1.843, 8.073, 8.287], [3.144, 2.26, 6.333], [7.13, 8.9, 11.503], [1.388, 6.0, 6.288], [5.834, 1.973, 10.531], [4.971, 0.527, 5.58], [0.779, 8.176, 12.132], [1.742, 9.541, 5.388], [0.063, 10.053, 10.489], [8.966, 5.626, 8.282], [1.325, 6.097, 10.896], [9.242, 2.873, 11.583], [0.643, 9.047, 7.746], [0.4, 2.81, 6.508], [0.5, 1.064, 10.036], [2.182, 4.626, 6.05], [7.724, 9.389, 17.696], [1.058, 5.07, 13.314], [7.006, 9.18, 5.335], [5.868, 2.868, 6.025], [1.496, 6.551, 7.819], [10.315, 5.756, 5.99], [2.006, 7.531, 11.281], [6.631, 8.375, 10.014], [8.16, 8.385, 6.169], [7.198, 1.115, 10.463], [8.34, 2.946, 12.847], [10.125, 0.452, 6.118], [8.85, 5.644, 6.659], [2.111, 1.417, 9.897], [0.329, 9.528, 6.208], [2.158, 8.25, 9.843], [4.987, 1.571, 8.084], [0.07, 1.954, 11.326], [3.422, 7.579, 12.038], [9.874, 1.693, 7.09], [8.35, 2.218, 10.361], [5.15, 6.076, 13.444], [2.157, 7.042, 5.31], [6.104, 8.232, 12.541], [5.414, 6.682, 17.702], [2.079, 3.692, 11.159], [8.731, 8.448, 11.665], [5.635, 9.435, 7.5], [4.702, 1.822, 6.492], [6.578, 3.609, 8.386], [3.113, 8.473, 7.363], [4.654, 7.571, 13.115], [6.352, 10.038, 15.41], [1.97, 3.516, 8.398], [2.576, 3.0, 9.792], [10.328, 1.296, 8.574], [8.047, 4.34, 6.194], [5.418, 2.725, 9.142], [7.188, 3.207, 6.916], [5.518, 9.542, 5.887], [3.539, 2.135, 22.002], [0.038, 0.664, 23.395], [4.352, 9.749, 16.099], [7.034, 2.134, 22.006], [5.283, 4.622, 23.772], [5.289, 7.063, 23.823], [9.007, 5.75, 19.152], [5.29, 9.871, 23.768], [8.712, 9.086, 15.26], [3.005, 5.384, 15.859], [8.756, 3.471, 20.214], [3.55, 9.781, 19.601], [3.484, 1.198, 19.171], [4.642, 4.825, 14.928], [0.035, 4.662, 21.815], [0.033, 7.386, 22.01], [0.043, 9.913, 21.811], [4.822, 1.213, 16.617], [1.791, 9.868, 23.766], [8.603, 7.392, 18.05], [3.536, 4.663, 21.816], [3.372, 4.815, 19.696], [0.036, 2.137, 22.009], [1.827, 2.215, 18.299], [1.813, 8.922, 20.166], [3.536, 7.383, 22.012], [8.784, 4.622, 23.77], [6.924, 3.442, 18.062], [7.04, 7.382, 22.004], [5.163, 2.323, 18.211], [1.488, 3.982, 15.156], [0.053, 2.67, 14.706], [1.79, 1.81, 23.818], [3.539, 0.664, 23.393], [7.187, 4.64, 19.619], [8.782, 7.066, 23.83], [1.171, 8.443, 15.5], [8.691, 8.448, 20.121], [8.878, 0.448, 19.84], [3.542, 9.908, 21.811], [7.037, 5.916, 23.399], [8.785, 3.252, 22.297], [5.284, 3.825, 20.106], [1.619, 5.836, 19.331], [1.826, 3.393, 20.192], [0.665, 0.564, 18.346], [7.035, 0.666, 23.398], [8.786, 8.502, 22.294], [6.22, 1.006, 19.199], [1.784, 4.618, 23.771], [8.79, 9.875, 23.763], [3.187, 9.314, 17.681], [10.437, 9.654, 19.583], [1.786, 8.499, 22.294], [4.09, 6.368, 18.58], [1.966, 2.327, 16.374], [10.171, 10.266, 13.214], [5.284, 1.815, 23.825], [5.285, 3.254, 22.297], [5.289, 8.5, 22.296], [1.78, 7.06, 23.824], [7.037, 9.912, 21.814], [0.032, 5.914, 23.4], [7.162, 9.898, 19.704], [3.518, 3.6, 18.152], [1.787, 3.252, 22.295], [3.533, 5.914, 23.402], [3.334, 3.419, 14.129], [8.784, 1.815, 23.824], [7.037, 4.66, 21.816], [0.062, 4.622, 19.688], [10.41, 8.213, 18.135], [3.147, 0.187, 14.78], [0.723, 0.429, 15.266], [8.792, 2.014, 18.355], [5.303, 8.914, 20.125], [0.46, 5.524, 15.987], [5.418, 8.144, 17.047], [8.336, 3.028, 15.008], [5.965, 3.31, 14.895], [5.68, 5.73, 16.42], [6.671, 6.5, 18.748], [10.169, 7.205, 14.653], [1.966, 7.071, 17.223], [0.124, 3.353, 18.198], [7.127, 0.021, 11.689], [4.73, 1.673, 14.08], [6.689, 7.64, 15.172], [8.483, 1.076, 16.265], [9.482, 6.392, 10.064]]}, "structure_after_r2SCAN": {"cell_angstrom": [10.5, 10.5, 29.0], "elements": "Si O O O O Si Si O O O Si O Si O O Si Si O Si Si O O O O O O O Si O O Si O O O O O O O Si O Si Si O O Si O Si O O O O Si O O O O Si O O O Si O O Si O O Si O O Si Si Si O Hf Hf O O O O O O O O Hf O Hf O O O O O Hf O Hf O Hf O O O O O Hf Hf O O Hf Hf O O O O O Hf Hf O O O O Hf Hf O O O O Hf Hf O O O O Hf Hf O O Hf Hf O Hf Hf O O O Hf O O Pr Ca O O O Ca O O O Pr Pr O O Pr Ca O Ca", "tags": "000001011011011100101010101100101100001101100101011011011110000110100100221222121111112221212121122121112212111222111122122112111222222112212211111111111111111111", "positions_angstrom": [[2.89, 8.423, 5.746], [7.888, 6.806, 6.094], [8.286, 2.009, 7.072], [9.665, 8.575, 5.598], [4.387, 8.602, 5.17], [7.997, 9.673, 15.95], [6.776, 9.222, 8.627], [4.124, 3.478, 9.652], [4.503, 7.919, 14.46], [8.072, 8.752, 7.763], [10.189, 9.367, 11.922], [9.944, 4.357, 11.236], [1.938, 3.24, 6.813], [7.21, 0.19, 9.158], [8.53, 6.267, 16.108], [1.01, 4.674, 11.745], [1.843, 8.073, 8.287], [3.144, 2.26, 6.333], [7.137, 8.828, 11.49], [1.388, 6.0, 6.288], [5.84, 1.949, 10.532], [4.971, 0.527, 5.58], [0.804, 8.157, 12.139], [1.742, 9.541, 5.388], [0.085, 10.028, 10.474], [8.966, 5.626, 8.282], [1.275, 6.072, 10.892], [9.269, 2.83, 11.604], [0.643, 9.047, 7.746], [0.4, 2.81, 6.508], [0.518, 1.038, 10.026], [2.182, 4.626, 6.05], [7.962, 8.935, 17.497], [1.08, 4.945, 13.299], [7.006, 9.18, 5.335], [5.868, 2.868, 6.025], [1.496, 6.551, 7.819], [10.315, 5.756, 5.99], [2.007, 7.482, 11.274], [6.627, 8.348, 9.988], [8.16, 8.385, 6.169], [7.188, 1.066, 10.5], [8.385, 2.941, 12.875], [10.125, 0.452, 6.118], [8.85, 5.644, 6.659], [2.134, 1.39, 9.869], [0.329, 9.528, 6.208], [2.162, 8.22, 9.843], [4.987, 1.571, 8.084], [0.107, 1.942, 11.308], [3.443, 7.442, 11.988], [9.874, 1.693, 7.09], [8.358, 2.145, 10.413], [5.199, 5.779, 13.215], [2.157, 7.042, 5.31], [6.14, 8.052, 12.481], [5.576, 6.325, 17.566], [2.091, 3.682, 11.121], [8.753, 8.43, 11.593], [5.635, 9.435, 7.5], [4.702, 1.822, 6.492], [6.578, 3.609, 8.386], [3.113, 8.473, 7.363], [4.716, 7.3, 13.019], [6.484, 9.69, 15.308], [1.97, 3.516, 8.398], [2.59, 2.975, 9.775], [10.328, 1.296, 8.574], [8.047, 4.34, 6.194], [5.434, 2.712, 9.151], [7.188, 3.207, 6.916], [5.518, 9.542, 5.887], [3.719, 1.692, 21.829], [0.218, 0.221, 23.222], [4.485, 9.391, 15.979], [7.214, 1.691, 21.834], [5.463, 4.179, 23.599], [5.469, 6.62, 23.65], [9.175, 5.288, 18.989], [5.47, 9.428, 23.596], [8.774, 8.645, 14.98], [3.142, 5.067, 15.75], [8.922, 3.019, 20.044], [3.733, 9.363, 19.456], [3.709, 0.783, 19.032], [4.732, 4.529, 14.753], [0.215, 4.219, 21.642], [0.213, 6.942, 21.837], [0.224, 9.47, 21.638], [4.917, 0.875, 16.448], [1.971, 9.425, 23.593], [8.778, 6.932, 17.898], [3.716, 4.22, 21.644], [3.544, 4.392, 19.521], [0.216, 1.694, 21.836], [2.018, 1.778, 18.148], [1.999, 8.476, 20.001], [3.716, 6.94, 21.84], [8.964, 4.179, 23.598], [7.118, 3.049, 17.858], [7.221, 6.938, 21.831], [5.353, 1.932, 18.052], [1.575, 3.668, 15.097], [0.113, 2.45, 14.644], [1.97, 1.367, 23.646], [3.719, 0.221, 23.221], [7.372, 4.208, 19.446], [8.962, 6.623, 23.657], [1.287, 8.159, 15.423], [8.861, 7.994, 19.944], [9.071, -0.018, 19.69], [3.722, 9.465, 21.639], [7.217, 5.472, 23.226], [8.965, 2.809, 22.124], [5.468, 3.364, 19.921], [1.787, 5.384, 19.163], [2.009, 2.945, 20.02], [0.878, 0.102, 18.162], [7.215, 0.223, 23.225], [8.966, 8.059, 22.122], [6.491, 0.564, 18.895], [1.964, 4.175, 23.598], [8.97, 9.432, 23.59], [3.338, 8.905, 17.55], [10.628, 9.198, 19.41], [1.966, 8.056, 22.122], [4.26, 5.973, 18.445], [2.098, 1.952, 16.223], [10.172, 10.284, 13.163], [5.464, 1.372, 23.652], [5.466, 2.811, 22.124], [5.469, 8.057, 22.123], [1.96, 6.617, 23.652], [7.217, 9.468, 21.641], [0.212, 5.471, 23.228], [7.35, 9.446, 19.521], [3.685, 3.186, 17.978], [1.967, 2.809, 22.122], [3.714, 5.47, 23.229], [3.386, 3.147, 13.98], [8.964, 1.372, 23.651], [7.218, 4.216, 21.643], [0.236, 4.168, 19.514], [10.588, 7.742, 17.999], [3.231, -0.206, 14.678], [0.839, 0.091, 15.213], [8.943, 1.545, 18.217], [5.483, 8.5, 19.957], [0.602, 5.197, 16.022], [5.598, 7.812, 16.974], [8.406, 2.727, 15.035], [6.035, 3.018, 14.831], [5.799, 5.43, 16.234], [6.842, 6.073, 18.589], [10.317, 6.82, 14.6], [2.143, 6.73, 17.131], [0.292, 2.874, 18.053], [7.057, -0.05, 11.707], [4.761, 1.368, 14.013], [6.807, 7.266, 15.041], [8.728, 0.608, 16.098], [9.433, 6.36, 10.093]]}, "notes_on_the_results": {"known_limit": "Where our DFT code holds a lanthanide's 4f shell in the core, it uses pslibrary's PAW files with an added f projector. That projector was set by agreement with VASP, so a repeat in VASP isn't wholly independent. "}, "run_times": ["melt and quench of 2 cells with the learned potential PET-MAD, 64 runs (162 atoms): 2,072 to 5,404 s each on 4 vCPUs (AMD EPYC, Intel Xeon).", "r²SCAN relaxation in our DFT code, 126 runs (162 atoms): 146 to 1,388 s each on 16 vCPUs (AMD EPYC, Intel Xeon).", "HSE06 single point in our DFT code, 4 runs (162 atoms): 453 to 1,267 s each on 16 vCPUs (AMD EPYC, Intel Xeon)."]}